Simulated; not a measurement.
{"formula": "YRu3B2", "space_group": "P6/mmm", "property": "phonon-limited electrical resistivity", "method": {"name": "Harmonic phonons and their coupling to the electrons by linear response in r²SCAN, without spin–orbit coupling, and then the Boltzmann equation, whose result our own script scales to the converged plasma energy", "program": "dft", "known_error": "In our tests it gave 0.35 to 1.6 times the measured resistivities of 37 compounds, and typically 0.85 times."}, "notes": ["The mesh of phonons stands for a supercell 12 Å wide. The electrons' smearing of 0.4 eV, with which the phonons were calculated, can hide a weak charge-density wave. For the sums over the Fermi surface, the phonons and their coupling were interpolated onto a much denser mesh.", "The resistivity that is given without an axis is the inverse of the conductivity's mean over directions, the mean free path is a mean too, and the plasma energy a root mean square.", "In our tests on 20 superconductors, λ in r²SCAN was typically 1.5 times the value inferred from experiment."], "caution": "Some of these results are doubtful; see the notes after them.", "structure": {"cell": {"a": 5.476, "c": 3.019}, "sites": [["Y", "1a", 0, 0, 0], ["Ru", "3g", 0.5, 0, 0.5], ["B", "2c", "1/3", "2/3", 0]], "relaxed_in": "r²SCAN", "starting_structure": "a measured one from the Crystallography Open Database"}, "values": {"resistivity_300K_microohm_cm": 37, "resistivity_by_axis_300K_microohm_cm": {"a": 50, "c": 24}, "resistivity_rise_300K_percent_per_K": 0.37, "resistivity_77K_microohm_cm": 6.1, "resistivity_of_8nm_wire_along_best_of_three_axes_300K_microohm_cm": 29, "current_weighted_mean_free_path_300K_nm": 3.3, "drude_lifetime_300K_fs": 6.5, "electronic_thermal_conductivity_by_wiedemann_franz_300K_W_per_m_K": 20, "plasma_energy_eV": 4.5, "plasma_energy_by_axis_eV": {"a": 3.9, "c": 5.5}, "root_mean_square_fermi_speed_1e6_m_per_s": 0.42, "states_of_both_spins_at_fermi_level_per_eV_per_atom": 0.58, "electron_phonon_coupling_lambda": 0.66, "transport_electron_phonon_coupling": 0.72, "phonon_energy_below_which_half_of_the_transport_coupling_lies_meV": 16, "phonon_energy_below_which_half_of_the_resistivity_at_77K_lies_meV": 11}, "measured": ["Measured: electron–phonon coupling constant 0.43 (polycrystal, by McMillan's formula, inverted McMillan formula).", "Measured: electron–phonon coupling constant 0.35 (polycrystal, by McMillan's formula, inverted McMillan formula)."], "ground_state": {"method": "r²SCAN", "program": "dft", "energy_above_hull_meV_per_atom": 9, "magnetic_order": "none"}, "notes_on_the_results": {"notes": ["In μΩ cm, the resistivity is 1207 times the transport coupling, λ_tr, over the square of the plasma energy in eV, times 0.94 for how fully 300 K excites the phonons, and times 0.92 for the rest: the current favours the states that scatter least, and the bands change within kT of the Fermi level. The rise with temperature and the value at 77 K are by Ziman's formula, which at 77 K lay 10 to 80% above the full Boltzmann equation in our tests.", "The wire is a square one along c, the best of three directions at right angles, whose walls scatter every electron diffusely. Wires in other directions may differ: in our two tests on cubic metals, they gave up to 7% more in NiAl, and about twice as much in ReO₃.", "The mean free path isn't scaled to the converged plasma energy, and its convergence with the mesh for the Fermi surface wasn't checked. With an eighth of the points on the mesh for the Fermi surface, the resistivity comes out within 1%, and the wire's differs by 1%. The full mesh's density of states is within 3% of the converged one. The phonons' own mesh wasn't refined. At q = (0.5, 0, 0) and q = (0.5, 0, 0.5) in the reciprocal axes of the cell that is given, where a distortion would double the primitive cell, the phonons are merely interpolated, so an instability there could be missed."]}, "run_times": {"this_property": ["r²SCAN single point, 2 runs (6 atoms): 5 s (200 k-points) and 8 s (1,296 k-points) on 4 vCPUs (AMD EPYC).", "r²SCAN relaxation (6 atoms, 588 k-points, 4 steps): 9 s on 4 vCPUs (AMD EPYC).", "r²SCAN DFPT electron–phonon coupling with its ground state, Boltzmann resistivity and Eliashberg equations (6 atoms, 972 k-points, 36-point q-mesh, 18,432-point fine k- and q-mesh): 5.9 min on 60 vCPUs (Intel Xeon).", "Together these used 5.9 vCPU-hours."]}}